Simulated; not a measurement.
{"formula": "Y2SnS4", "space_group": "C2/m", "property": "Mössbauer parameters", "of": {"nucleus": "119Sn"}, "method": {"name": "r²SCAN+rVV10", "program": "dft", "known_error": "In our tests its isomer shifts missed 27 measured ones by 0.12 mm/s on average, and its splittings were typically a quarter off, and too large for tin(II)."}, "notes": ["The parameters are for atoms at rest. Velocities are for the γ ray of 23.87 keV. The splitting has the sign of eQVzz, for the excited level's tabulated quadrupole moment Q of −132 mb (Stone, IAEA, INDC(NDS)-0833, 2021).", "The isomer shift is against CaSnO₃ or SnO₂, from the density at the nucleus by a straight line that is fitted to the measured shifts of 27 sites. How well it ranks similar crystals hasn't been tested.", "Spin–orbit coupling is left out, which can move the gradients at and beside Sn. In our tests it moved some heavy elements' by next to nothing, and Bi's in Bi₂Se₃ by over half."], "caution": "The crystal's structure or ground state is in some doubt; see the notes after the results.", "values": {"sites": {"Sn": {"isomer_shift_mm_per_s": 4.07, "quadrupole_splitting_mm_per_s": 0.39, "Vzz_1e21_V_per_m2": -4.74, "asymmetry": 0.04, "Vzz_axis": "at 30° to its shortest bond (to S)"}}}, "structure": {"cell": {"a": 14.797, "b": 3.983, "c": 6.877, "beta": 115.49}, "sites": [["Y", "4i", 0.2731, 0, 0.2809], ["Sn", "2a", 0, 0, 0], ["S", "4i", 0.1323, 0, 0.4502], ["S", "4i", 0.3547, 0, 0.9963]], "relaxed_in": "r²SCAN+rVV10", "starting_structure": "a calculated one from the Alexandria database"}, "ground_state": {"method": "r²SCAN+rVV10", "program": "dft", "energy_above_hull_meV_per_atom": 97, "magnetic_order": "none"}, "notes_on_the_results": {"notes": ["By Löwdin's projections, Sn's valence shell holds 1.91 s and 1.52 p electrons, of which the p orbital along the axis of Vzz holds 0.55 electrons, and the two across it 0.48 each on average. These counts move charge from anions to cations, so they compare only between sites with like neighbours, and to about 0.03 electron. In our tests an imbalance of under 0.2 electron followed the gradient poorly. In a few test crystals an s electron was worth about +3.6 mm/s of shift, and a p electron −0.4.", "The remaining notes are on the crystal's structure and ground state.", "At its size, the gap in r²SCAN+rVV10 is typically 20 to 40% too narrow, by our tests, and can be under half the real one."]}, "run_times": {"this_property": ["r²SCAN+rVV10 single point with electric field gradients (7 atoms, 240 k-points): 17 s on 4 vCPUs (AMD EPYC).", "r²SCAN+rVV10 single point (7 atoms, 240 k-points): 19 s on 4 vCPUs (AMD EPYC).", "Together these used 2.4 vCPU-minutes."]}}